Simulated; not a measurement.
{"formula": "V2Fe5SiB2", "space_group": "P4/mbm", "property": "relaxed structure and formation energy", "method": {"name": "r²SCAN", "program": "dft", "known_error": "On magnetic metals in our tests, it missed measured formation enthalpies by 0.08 eV per atom and volumes by 2% on average. Its competing phases and elements may have used any of our builds. Put on one zero, their energies agreed within 0.13 meV per atom in nine of ten, but about one magnetic run in fifty ended in another state."}, "notes": ["A learned potential took the relaxation's first steps, and DFT finished it. No distortion of lower symmetry was looked for, except any that an order of spins or orbitals brings, so the crystal may be unstable against one.", "The hull is built from a list of measured and predicted phases of these elements, in the same method. Most of those were relaxed by a learned potential and then loosely by DFT, which in a few left the potential's cell as it was.", "In our tests the cohesive energies of 22 transition metals missed by 0.4 eV per atom on average, and a compound carries its elements' errors in proportion.", "The states at the Fermi level are averaged over about 0.1 eV.", "A label such as Fe1 counts that element's sites, in the structure's order.", "Our list of phases has no other structure of this formula, so none was compared.", "r²SCAN puts the magnetic metals Cr, Fe and Co too low in energy beside many of their compounds, so one that has been made can seem unstable, most of all where that element is among its competing phases. In our tests, the formation energies of CoSb, Co₂P, Zr₂Co, HfCo₂, FeGe, FeSi and Cr₃Si lay about 0.1 to 0.2 eV per atom above measured ones, but those of Pt's alloys with Cr or Fe (CrPt₃, FePt, FePt₃ and Fe₃Pt) lay about as far below."], "caution": "Some of these results are doubtful; see the notes after them.", "values": {"formation_energy_eV_per_atom": -0.277, "energy_above_hull_meV_per_atom": 184, "cohesive_energy_eV_per_atom": 5.25, "band_gap_eV": 0.0, "states_at_fermi_level_per_eV_per_atom": 0.28, "unenhanced_sommerfeld_coefficient_mJ_per_K2_per_mol_of_atoms": 0.66, "density_g_per_cm3": 7.39, "volume_Å3_per_atom": 9.68, "magnetic_order": "antiferromagnetic", "kind_of_order_is_decided_in_this_method": false, "net_moment_μB_per_formula_unit": 0.0, "dimensions_of_bonding": 3, "is_polar": false, "nearest_neighbours_Å": {"Fe–B": 1.99, "Fe–Si": 2.33, "V–B": 2.38}, "neighbours": {"V": "3 B (1 at 2.38 and 2 at 2.55 Å), 10 Fe (2 at 2.50, 4 at 2.56 and 4 at 2.64 Å) and 2 V at 2.74 Å", "Fe1": "4 B at 2.01 Å, 6 Fe (4 at 2.48 and 2 at 2.74 Å) and 4 V at 2.50 Å", "Fe2": "2 B at 1.99 Å (87° apart), 2 Si at 2.33 Å, 6 Fe at 2.48 to 2.74 Å and 4 V (2 at 2.56 and 2 at 2.64 Å)", "Si": "8 Fe at 2.33 Å [cube]", "B": "6 Fe (4 at 1.99 and 2 at 2.01 Å) and 3 V (1 at 2.38 and 2 at 2.55 Å)"}, "shortest_distances_of_other_pairs_Å": {"Si–Si": 2.74, "V–Si": 3.1}, "lowest_mixture_of_other_formulas": [{"formula": "Fe13Si2", "space_group": "C2/m", "share_of_atoms": 0.429, "formation_energy_eV_per_atom": -0.133, "structure_is_by_analogy": true}, {"formula": "VB", "space_group": "Cmcm", "share_of_atoms": 0.4, "formation_energy_eV_per_atom": -0.917, "structure_is_from": "the Materials Project"}, {"formula": "Fe3Si", "space_group": "Pm-3n", "share_of_atoms": 0.171, "formation_energy_eV_per_atom": -0.217, "structure_is_from": "our own calculations"}], "energy_above_that_mixture_meV_per_atom": 184}, "structure": {"cell": {"a": 8.4, "c": 2.743}, "sites": [["V", "4g", 0.1755, 0.6755, 0], ["Fe", "2c", 0, 0.5, 0.5], ["Fe", "8j", 0.0693, 0.2126, 0.5], ["Si", "2a", 0, 0, 0], ["B", "4g", 0.376, 0.876, 0]], "relaxed_in": "r²SCAN", "before_relaxation": {"source": "a calculated one from the Alexandria database", "space_group": "P4/mbm", "cell": {"a": 8.471, "c": 2.758}, "sites": [["V", "4g", 0.1755, 0.6755, 0], ["Fe", "2c", 0, 0.5, 0.5], ["Fe", "8j", 0.0684, 0.2126, 0.5], ["Si", "2a", 0, 0, 0], ["B", "4g", 0.3758, 0.8758, 0]]}}, "notes_on_the_results": {"notes": ["The formation energy is relative to bcc V, ferromagnetic bcc Fe, diamond Si and α-rhombohedral B.", "The Fe₃Si in the mixture lies 15 meV per atom below a measured form, which is in space group Fm-3m (COD 9015475).", "The relaxed crystal is itself among the listed phases, one from Alexandria.", "The magnetic order is undecided, since the lowest states are too close to rank with confidence. DFT often gives a metal weak moments that the real one lacks, so this one's may not be real.", "Its electrons could fill whole bands, but these overlap the next by at least 0.70 eV."]}, "run_times": {"relaxation_and_ground_state": ["The learned potential PET-OMat, first guess at the structure, which DFT may not use (20 atoms): 10 s on 4 vCPUs (AMD EPYC).", "r²SCAN single point, 3 runs (20 atoms): from 11 s (224 k-points, light settings) to 30 s (81 k-points, spin-polarised) on 4 vCPUs (AMD EPYC), summing to 54 s.", "r²SCAN single point, 16 runs: from 9 s (20 atoms, 450 k-points) to 52 s (40 atoms, 128 k-points, spin-polarised, light settings) on 16 vCPUs (AMD EPYC), summing to 7.2 min.", "r²SCAN relaxation, 5 runs (spin-polarised): from 29 s (20 atoms, 224 k-points, 5 steps) to 2.4 min (40 atoms, 90 k-points, 7 steps) on 16 vCPUs (AMD EPYC), summing to 7.3 min.", "r²SCAN single point, 2 runs (20 atoms, spin-polarised, light settings): 45 s (224 k-points) and 61 s (256 k-points) on 16 vCPUs (AMD EPYC).", "r²SCAN single point with band energies, 5 runs (20 atoms, 450 k-points, spin-polarised): from 46 s (bands at 40 k-points) to 3.8 min (bands at 329 k-points) on 16 vCPUs (AMD EPYC), summing to 9.2 min.", "Together these used 6.8 vCPU-hours."]}}